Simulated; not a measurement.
{"formula": "YCo3Ga2", "space_group": "P-62m", "property": "electric field gradients and quadrupole couplings", "method": {"name": "r²SCAN", "program": "dft", "known_error": "In our tests on 74 crystals, none a known magnet or with a U, 83 quadrupole couplings lay typically 10% from the measured ones, but small ones can be far off, and in four salts with nearly degenerate d orbitals Fe's Mössbauer splittings were mostly 1.6 to 3 times too large."}, "notes": ["The gradients are for atoms at rest. Vzz is the tensor's principal value of largest size. A coupling is the size of eQVzz/h, for the isotope's tabulated quadrupole moment Q (Stone, IAEA, INDC(NDS)-0833, 2021). A site's number counts its element's sites in the structure's order.", "The remaining notes are on the crystal's structure and ground state.", "r²SCAN puts the magnetic metals Cr, Fe and Co too low in energy beside many of their compounds, so one that has been made can seem unstable, most of all where that element is among its competing phases.", "r²SCAN can give a metal moments that are too large, or that the real one lacks, and can choose the wrong order."], "caution": "The crystal's structure or ground state is in some doubt; see the notes after the results.", "structure": {"cell": {"a": 8.868, "c": 3.971}, "sites": [["Y", "1a", 0, 0, 0], ["Y", "2d", "1/3", "2/3", 0.5], ["Co", "3g", 0.293, 0, 0.5], ["Co", "6j", 0.178, 0.3617, 0], ["Ga", "3f", 0.498, 0, 0], ["Ga", "3g", 0.7247, 0, 0.5]], "relaxed_in": "r²SCAN", "starting_structure": "a guess, made by putting other elements into another crystal's structure, and relaxing or resizing it with learned potentials"}, "values": {"sites": {"Y1": {"Vzz_1e21_V_per_m2": 11.5, "asymmetry": 0.03}, "Y2": {"Vzz_1e21_V_per_m2": 0.53, "asymmetry": 0.74}, "Co1": {"Vzz_1e21_V_per_m2": 1.24, "asymmetry": 0.3, "isotope": "59Co", "quadrupole_coupling_size_MHz": 12.6, "highest_NQR_line_MHz": 2.68}, "Co2": {"Vzz_1e21_V_per_m2": -2.93, "asymmetry": 0.13, "isotope": "59Co", "quadrupole_coupling_size_MHz": 29.7, "highest_NQR_line_MHz": 6.35}, "Ga1": {"Vzz_1e21_V_per_m2": 9.28, "asymmetry": 0.07, "Vzz_axis": "along c", "isotope": "69Ga", "quadrupole_coupling_size_MHz": 38.4, "highest_NQR_line_MHz": 19.2}, "Ga2": {"Vzz_1e21_V_per_m2": 12.3, "asymmetry": 0.04, "Vzz_axis": "at right angles to c", "isotope": "69Ga", "quadrupole_coupling_size_MHz": 50.7, "highest_NQR_line_MHz": 25.3}}}, "ground_state": {"method": "r²SCAN", "program": "dft", "energy_above_hull_meV_per_atom": 55, "magnetic_order": "antiferromagnetic"}, "notes_on_the_results": {"notes": ["By Löwdin's projections, Ga1's p orbital along the axis of Vzz holds 0.78 electrons, and the two across it 0.96 each on average; Ga2's p orbital along the axis of Vzz holds 0.75 electrons, and the two across it 0.96 each on average. These counts move charge from anions to cations, so they compare only between sites with like neighbours, and to about 0.03 electron. In our tests such counts followed large changes of a gradient, but not always those of about 10%.", "At Y1, Y2, Co1 and Co2, a coarser mesh of k-points may change the gradient by up to a quarter, or by 0.04 × 10²¹ V/m² where it is small.", "The gradients are those of the magnetic state, whose order, uneven filling of the orbitals or slight distortion can give a site a gradient or an asymmetry that the structure's symmetry forbids. Where it makes a site's atoms differ, the largest is given. Vzz runs from +8.53 to +9.28 at Ga1, from +11.1 to +12.3 at Ga2, from −0.72 to +1.24 at Co1 and from −2.93 to −2.02 at Co2. An NQR line leaves out the hyperfine field of that order, which would split it.", "The remaining notes are on the crystal's structure and ground state.", "In its magnetic order, a distortion strains the crystal by up to 0.4% and shifts atoms by up to 0.02 Å, which is averaged out in the structure that is given."]}, "run_times": {"this_property": ["r²SCAN single point with electric field gradients, 2 runs (36 atoms, spin-polarised): 27 min (96 k-points) and 44 min (198 k-points) on 32 vCPUs (Intel Xeon).", "r²SCAN single point with electric field gradients, with its SCF unconverged (36 atoms, 96 k-points, spin-polarised): 15 min on 16 vCPUs (Intel Xeon).", "r²SCAN single point (36 atoms, 234 k-points, spin-polarised): 27 min on 16 vCPUs (Intel Xeon).", "Together these used 49 vCPU-hours."]}}